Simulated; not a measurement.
{"material": "amorphous SiO₂/largely crystalline HfO₂ with an oxide layer of P, at 3.6×10¹⁴ cations/cm²", "family": "thinner and thicker dipole layers between amorphous silica and largely crystalline hafnia", "design": {"dopant": "P", "codopant": null, "share": 50, "cations": 4}, "added_cations_1e14_per_cm2": {"P": 3.63}, "method": "Learned potentials made this structure. NEP89 quenched the two films, and PET-MAD relaxed them, and then, with every mass set to 25 u, melted the middle of the stack at 5000 K, held it at 3200 K for 4.5 ps, cooled it to 1400 K in 9 ps and then to 100 K, and relaxed it. r²SCAN at 500 eV (PAW, Γ point, dipole correction) then relaxed it for up to 12 steps, towards 0.12 eV/Å. Atoms tagged 0 stayed where the potentials put them, and those tagged 2 moved as one body. The undoped stacks' and crystalline oxides' values were calculated beforehand in the DFT code, with the same PAW files. A threshold shift is the vacuum step of a blank, which is the same stack with a layer of HfO₂, less this stack's. In trials with P alone, at eight cations a cell, no chain of bonds joined the silica to the hafnia in 3 of 16 cells. The shift of such a cell is that of two separate faces with the oxide between them, and not of a bonded gate stack. The blank's layer has as many cations as this one. What HSE06 adds to the blank is taken from a blank with eight. No cell was tested for whether bonds still join the silica to the hafnia.", "check_against_measurements": "At this dose the method failed its check. With La, Al and Y, mean shifts from the blank were 0.165 V off, where predicting no shift gives 0.166, though the three came out in the measured order. From the stack with no layer, which wasn't the check's zero, they were 0.05 V off. The measured values were interpolated or scaled from other doses, and the other elements and quantities are unchecked at this one. No measured shift was compared for P.", "limits": "There is no silicon channel, gate metal or fixed charge, and the layer was put at the interface by hand. The potentials have no explicit long-range electrostatics. PET-MAD's energies favour large dipoles more than r²SCAN's do, so it probably exaggerates differences between layers. The slab's free faces can set its gap. The melt's height is fixed by an assumed volume for each oxide, which the added thickness mostly repeats.", "note": "This is one small glass. Its step scatters from glass to glass by 0.6 to 1.2 V, depending on the layer, so only the mean of many is a prediction. A state's shares are as the DFT code divides it among the atoms, and another division would give other shares.", "zero_of_the_shifts": "The blank only adds HfO₂ to HfO₂, which should shift nothing, yet its vacuum step lies 0.21 ± 0.05 V from that of the stack with no layer, for an unknown cause. So the zero of these shifts is unsure by about that much, and those from the blank were mostly more negative than the measured ones.", "threshold_shift_of_all_cells_V": {"mean": -0.43, "standard_error": 0.091, "cells": 123, "mean_from_the_stack_with_no_layer": -0.207}, "r2SCAN": {"vacuum_step_hafnia_less_silica_eV": -0.216, "slab_gap_eV": 3.819, "highest_filled_state_shares": {"O": 0.96, "Si": 0.0, "Hf": 0.04, "P": 0.0}, "lowest_empty_state_shares": {"O": 0.37, "Si": 0.0, "Hf": 0.63, "P": 0.0}, "threshold_shift_V": -1.626, "largest_force_left_eV_per_angstrom": 0.067, "dopants": {"P": {"effective_coordination_number": 3.86, "oxygen_bond_angstrom": 1.539, "share_of_its_oxygens_on_Si": 0.12, "share_of_its_oxygens_on_Hf": 0.81}}, "Si_O_Si_bridges": 44, "oxygens_on_one_Si": 8, "O_O_bonds": 0}, "structure_from_the_learned_potentials": {"cell_angstrom": [10.5, 10.5, 29.0], "elements": "O Si O Si O O O Si Si Si Si O O O O O O O Si O O O O O O O O Si Si O O O Si Si Si Si O O O O O Si O Si Si O O Si O O O Si Si Si O O Si O O O O O O O O O O Si Si O O Si O O O Hf Hf O O O O Hf Hf O O Hf O O O Hf Hf O Hf O O O O O O Hf Hf Hf O Hf Hf O O O O O O O O O Hf Hf Hf O O O O Hf Hf O O O Hf O O Hf O Hf Hf O Hf O O O O Hf O O O O O P O P O O P O O O O P O O", "tags": "00011100100010000111001100100010110000110000111000011111110011111011111012211122112222122111112111222211121111111112222122222211112121212212222211111111111111", "positions_angstrom": [[5.39, 8.342, 5.99], [2.246, 3.444, 6.073], [2.34, 6.485, 8.057], [3.577, 8.965, 11.072], [9.057, 5.164, 10.85], [5.74, 1.388, 14.831], [1.194, 2.421, 5.356], [0.856, 8.887, 6.572], [7.752, 4.399, 10.246], [4.861, 2.137, 6.688], [2.404, 6.354, 6.428], [0.125, 1.775, 7.681], [9.381, 9.826, 10.756], [1.341, 10.381, 6.134], [5.27, 7.155, 8.305], [6.27, 3.005, 6.7], [5.158, 4.375, 8.548], [3.124, 3.789, 9.947], [2.148, 1.179, 11.184], [5.877, 6.17, 13.221], [3.773, 2.955, 5.781], [7.704, 4.504, 8.584], [6.579, 1.21, 12.405], [3.879, 4.9, 12.118], [3.962, 6.274, 6.06], [1.108, 8.76, 8.169], [2.476, 8.11, 10.242], [6.443, 4.4, 7.553], [5.823, 9.786, 6.603], [7.312, 9.922, 6.014], [7.09, 0.404, 10.082], [1.628, 7.661, 5.833], [5.496, 4.898, 12.361], [6.706, 1.724, 10.891], [0.986, 2.712, 8.661], [5.941, 8.342, 9.161], [6.418, 5.698, 6.56], [5.719, 9.681, 8.232], [3.302, 0.077, 10.908], [0.132, 8.372, 12.665], [4.353, 1.982, 8.239], [0.433, 1.247, 6.177], [5.031, 0.62, 6.13], [8.786, 10.09, 6.567], [10.279, 9.892, 12.056], [5.05, 8.564, 10.512], [3.357, 8.628, 12.626], [1.553, 7.498, 9.071], [9.752, 8.802, 6.304], [9.444, 0.815, 5.715], [1.853, 4.984, 5.738], [2.692, 4.012, 11.499], [0.109, 5.13, 10.37], [3.695, 8.612, 14.214], [0.972, 0.412, 12.027], [2.566, 2.479, 12.066], [6.476, 2.215, 13.687], [5.314, 2.447, 10.501], [0.121, 3.906, 9.308], [8.699, 10.322, 8.182], [7.52, 8.356, 9.549], [6.413, 4.969, 10.989], [2.321, 3.665, 15.792], [0.386, 6.608, 9.752], [1.506, 1.671, 9.794], [2.088, 3.343, 7.672], [1.252, 4.783, 11.495], [8.198, 9.851, 9.622], [4.463, 3.159, 9.323], [7.878, 2.822, 10.648], [5.776, 3.565, 13.218], [5.295, 6.881, 6.703], [4.366, 4.61, 18.72], [7.853, 0.625, 23.64], [7.525, 9.375, 21.827], [10.179, 6.064, 19.371], [5.639, 10.071, 15.6], [1.078, 0.384, 19.95], [10.294, 0.63, 23.589], [4.996, 9.382, 21.631], [6.398, 5.998, 18.533], [2.896, 5.691, 19.546], [1.163, 4.125, 22.116], [2.602, 4.124, 23.642], [5.043, 7.63, 23.589], [8.999, 5.875, 23.216], [9.063, 6.331, 17.64], [7.853, 4.125, 23.644], [2.276, 2.375, 21.828], [9.096, 1.356, 15.114], [8.532, 4.422, 16.97], [3.979, 10.433, 19.415], [7.469, 7.653, 18.177], [9.406, 4.118, 18.968], [2.603, 0.624, 23.642], [10.347, 4.171, 16.112], [0.985, 2.537, 17.67], [0.645, 9.053, 17.993], [7.525, 2.377, 21.828], [3.748, 5.875, 23.217], [3.748, 9.374, 23.216], [6.413, 4.127, 22.117], [3.084, 8.613, 17.501], [6.857, 6.967, 14.707], [9.9, 9.49, 19.522], [2.275, 9.375, 21.827], [8.853, 7.623, 19.768], [6.429, 4.015, 20.054], [5.358, 8.431, 14.315], [6.579, 3.682, 17.65], [1.501, 6.21, 18.068], [0.882, 7.748, 20.076], [8.664, 2.303, 16.851], [1.259, 4.354, 20.003], [0.111, 2.516, 19.428], [1.162, 0.625, 22.116], [8.999, 2.376, 23.217], [10.294, 4.131, 23.586], [10.248, 2.382, 21.632], [8.324, 9.542, 18.202], [7.854, 7.625, 23.641], [1.163, 7.626, 22.114], [8.998, 9.375, 23.216], [2.603, 7.624, 23.64], [10.247, 9.384, 21.63], [10.246, 5.884, 21.63], [7.679, 0.912, 17.937], [3.711, 10.026, 15.017], [9.18, 1.085, 19.288], [2.426, 9.119, 19.312], [2.275, 5.874, 21.827], [1.628, 7.742, 16.651], [6.412, 7.625, 22.116], [7.78, 0.118, 15.935], [6.412, 0.625, 22.115], [6.427, 0.585, 19.78], [7.526, 5.874, 21.83], [10.294, 7.63, 23.586], [3.422, 7.482, 19.885], [3.748, 2.374, 23.218], [4.998, 2.381, 21.633], [5.043, 4.129, 23.588], [5.044, 0.627, 23.588], [4.996, 5.884, 21.632], [5.891, 8.671, 19.175], [5.418, 10.12, 19.102], [8.041, 2.541, 14.042], [1.025, 3.119, 16.192], [7.511, 5.377, 15.578], [8.517, 7.793, 13.894], [9.808, 8.557, 14.0], [0.5, 1.893, 15.331], [0.043, 8.434, 15.283], [9.494, 10.132, 13.593], [5.664, 0.118, 17.594], [5.924, 4.542, 18.753], [2.746, 7.554, 14.98], [6.702, 8.152, 16.377]]}, "structure_after_r2SCAN": {"cell_angstrom": [10.5, 10.5, 29.0], "elements": "O Si O Si O O O Si Si Si Si O O O O O O O Si O O O O O O O O Si Si O O O Si Si Si Si O O O O O Si O Si Si O O Si O O O Si Si Si O O Si O O O O O O O O O O Si Si O O Si O O O Hf Hf O O O O Hf Hf O O Hf O O O Hf Hf O Hf O O O O O O Hf Hf Hf O Hf Hf O O O O O O O O O Hf Hf Hf O O O O Hf Hf O O O Hf O O Hf O Hf Hf O Hf O O O O Hf O O O O O P O P O O P O O O O P O O", "tags": "00011100100010000111001100100010110000110000111000011111110011111011111012211122112222122111112111222211121111111112222122222211112121212212222211111111111111", "positions_angstrom": [[5.39, 8.342, 5.99], [2.246, 3.444, 6.073], [2.34, 6.485, 8.057], [3.576, 8.963, 11.098], [9.072, 5.16, 10.852], [5.834, 1.397, 14.845], [1.194, 2.421, 5.356], [0.856, 8.887, 6.572], [7.765, 4.4, 10.248], [4.861, 2.137, 6.688], [2.404, 6.354, 6.428], [0.125, 1.775, 7.681], [9.38, 9.831, 10.769], [1.341, 10.381, 6.134], [5.27, 7.155, 8.305], [6.27, 3.005, 6.7], [5.158, 4.375, 8.548], [3.15, 3.806, 9.956], [2.151, 1.204, 11.192], [5.994, 6.181, 13.23], [3.773, 2.955, 5.781], [7.704, 4.504, 8.584], [6.623, 1.221, 12.406], [3.923, 4.92, 12.136], [3.962, 6.274, 6.06], [1.108, 8.76, 8.169], [2.467, 8.106, 10.26], [6.443, 4.4, 7.553], [5.823, 9.786, 6.603], [7.312, 9.922, 6.014], [7.093, 0.406, 10.076], [1.628, 7.661, 5.833], [5.546, 4.917, 12.388], [6.723, 1.726, 10.892], [0.986, 2.712, 8.661], [5.941, 8.342, 9.161], [6.418, 5.698, 6.56], [5.719, 9.681, 8.232], [3.273, 0.07, 10.93], [0.166, 8.472, 12.732], [4.353, 1.982, 8.239], [0.433, 1.247, 6.177], [5.031, 0.62, 6.13], [8.786, 10.09, 6.567], [10.256, 9.958, 12.086], [5.041, 8.57, 10.503], [3.437, 8.654, 12.669], [1.553, 7.498, 9.071], [9.752, 8.802, 6.304], [9.444, 0.815, 5.715], [1.853, 4.984, 5.738], [2.729, 4.042, 11.511], [0.122, 5.132, 10.371], [3.706, 8.687, 14.281], [0.929, 0.496, 12.016], [2.588, 2.504, 12.064], [6.545, 2.227, 13.691], [5.326, 2.437, 10.498], [0.121, 3.906, 9.308], [8.699, 10.322, 8.182], [7.52, 8.359, 9.546], [6.428, 4.967, 10.988], [2.374, 3.962, 15.85], [0.378, 6.607, 9.732], [1.539, 1.687, 9.782], [2.088, 3.343, 7.672], [1.282, 4.807, 11.48], [8.202, 9.852, 9.629], [4.475, 3.155, 9.33], [7.894, 2.82, 10.631], [5.814, 3.567, 13.222], [5.295, 6.881, 6.703], [4.579, 4.912, 18.751], [7.97, 0.883, 23.731], [7.642, 9.633, 21.917], [10.343, 6.295, 19.453], [5.714, 10.116, 15.7], [1.175, 0.649, 20.016], [10.41, 0.888, 23.68], [5.113, 9.64, 21.721], [6.831, 5.953, 18.341], [3.082, 5.909, 19.687], [1.279, 4.383, 22.206], [2.719, 4.382, 23.733], [5.16, 7.888, 23.679], [9.115, 6.133, 23.306], [9.313, 6.615, 17.666], [7.97, 4.383, 23.735], [2.392, 2.633, 21.918], [9.19, 1.54, 15.192], [8.608, 4.657, 17.14], [4.117, 10.568, 19.493], [7.678, 7.867, 18.211], [9.532, 4.366, 19.076], [2.72, 0.882, 23.732], [10.411, 4.457, 16.238], [1.072, 2.799, 17.732], [0.695, 9.28, 18.065], [7.642, 2.635, 21.919], [3.864, 6.133, 23.307], [3.865, 9.632, 23.306], [6.529, 4.385, 22.208], [3.122, 8.805, 17.539], [6.91, 7.013, 14.755], [9.978, 9.746, 19.611], [2.392, 9.633, 21.918], [8.978, 7.839, 19.838], [6.567, 4.301, 20.165], [5.328, 8.373, 14.497], [6.678, 3.574, 17.839], [1.657, 6.432, 18.216], [1.0, 8.024, 20.166], [8.76, 2.551, 16.862], [1.41, 4.59, 20.094], [0.258, 2.732, 19.517], [1.278, 0.883, 22.207], [9.116, 2.634, 23.308], [10.41, 4.389, 23.676], [10.364, 2.64, 21.722], [8.393, 9.779, 18.316], [7.97, 7.883, 23.732], [1.28, 7.884, 22.204], [9.115, 9.633, 23.307], [2.719, 7.882, 23.73], [10.364, 9.642, 21.721], [10.363, 6.142, 21.721], [7.732, 1.199, 17.995], [3.808, 10.13, 15.021], [9.277, 1.36, 19.3], [2.508, 9.34, 19.363], [2.392, 6.132, 21.918], [1.628, 7.916, 16.76], [6.529, 7.883, 22.206], [7.877, 0.331, 16.053], [6.529, 0.883, 22.206], [6.534, 0.754, 19.852], [7.642, 6.132, 21.92], [10.411, 7.888, 23.677], [3.54, 7.719, 19.936], [3.865, 2.632, 23.308], [5.114, 2.639, 21.724], [5.16, 4.387, 23.679], [5.16, 0.885, 23.678], [5.113, 6.142, 21.723], [6.049, 8.793, 19.273], [5.556, 10.244, 19.198], [8.11, 2.577, 14.006], [1.086, 3.404, 16.262], [7.559, 5.46, 15.664], [8.564, 7.861, 13.938], [9.82, 8.675, 14.058], [0.564, 2.192, 15.381], [0.038, 8.631, 15.35], [9.469, 10.23, 13.605], [5.766, 0.21, 17.672], [6.107, 4.649, 18.802], [2.668, 7.718, 15.04], [6.899, 8.308, 16.384]]}, "run_times": ["melt and quench of 2 cells with the learned potential PET-MAD, 64 runs (158 atoms): 2,179 to 6,415 s each on 4 vCPUs (AMD EPYC, Intel Xeon).", "r²SCAN relaxation, 128 runs (158 atoms): 103 to 735 s each on 16 vCPUs (AMD EPYC, Intel Xeon).", "HSE06 single point, 4 runs (158 atoms): 361 to 470 s each on 16 vCPUs (AMD EPYC)."]}